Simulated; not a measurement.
{"formula": "Ag2BeSnSe4", "space_group": "I-4", "property": "point defect", "of": {"defect": "Nd on Ag's site", "site": ["Ag", "2c", 0, 0.5, 0.25]}, "method": {"name": "HSE06 supercell at one k-point, with the atoms held where r²SCAN+rVV10 left them after a search in PBEsol, and corrected for its size, with the 4f electrons of Nd held in the core, as many as Nd³⁺ has", "program": "VASP 6.6.1, with our DFT code for the band gap and the permittivities, our DFT code for the step to the valence-band top, and pydefect 0.10.1 for the correction", "known_error": "This sort of defect wasn't checked systematically, but donors' levels deeper than 0.1 eV were 0.3 eV from measured ones on average, and anion vacancies' 0.5 eV; any level at which the 4f shell of Nd gains or loses an electron is missing, and so is any charge that needs one. Any check of this hybrid's levels against measurement, here or in the notes, used r²SCAN's step from the supercell's highest filled level to the valence-band top. None was repeated with the hybrid's own step, which is used here. That step is calculated in our DFT code, and is taken to be the same in VASP."}, "notes": ["Charges from +2 to 0 were calculated, in a supercell of 48 atoms whose images lie 10.9 Å apart. There, at one mean-value k-point, away from Γ, VASP relaxed eleven defect structures with PBEsol, and then, with r²SCAN+rVV10, the best at each charge that the defect held. A relaxation stops, often at its first step in the second functional, once it is predicted to gain under 4 meV more in the first or 8 meV in the second, and that gain is counted. One that runs out of steps may have up to 50 meV left. The size correction (after Kumagai and Oba) uses a static permittivity of 10.9 to 11.1 by axis. Of two sites it is on the one that is lowest at a charge of +2, by 0.04 eV in PBEsol. Its other charges were started only there, and on another site its levels may differ.", "Only the nearest neighbours are listed, so longer bonds may be left out.", "The remaining notes are on the crystal's structure and ground state.", "r²SCAN+rVV10 puts Cu's and Ag's filled d levels too high, so such a compound's gap is typically 0.6 to 1.1 eV too narrow, and can close."], "caution": "Some of these results are doubtful; see the notes after them.", "values": {"host_band_gap_eV": 1.43, "stable_charges": [2, 0], "further_charges_may_be_stable": true, "transition_levels": [{"charges": "+2/0", "above_valence_band_eV": 1.19, "below_conduction_band_eV": 0.24}]}, "structure": {"cell": {"a": 5.965, "c": 10.844}, "sites": [["Ag", "2a", 0, 0, 0], ["Ag", "2c", 0, 0.5, 0.25], ["Be", "2b", 0, 0, 0.5], ["Sn", "2d", 0, 0.5, 0.75], ["Se", "8g", 0.2159, 0.227, 0.6127]], "relaxed_in": "r²SCAN+rVV10", "starting_structure": "a calculated one from the Alexandria database"}, "ground_state": {"method": "r²SCAN+rVV10", "program": "our DFT code", "energy_above_hull_meV_per_atom": 15, "magnetic_order": "none"}, "notes_on_the_results": {"notes": ["VASP then ran HSE06 on three of the defect's structures and on the perfect cell, with the atoms held. Those are the states that were stable in r²SCAN or might become so, and the hybrid hasn't tested any other charge. The valence-band top is the perfect cell's highest level, moved by HSE06's own step from its k-point to the true top, and the gap of 1.4 eV is HSE06's by our DFT code. These values leave out spin–orbit coupling, which narrows the ground state's gap by 0.04 eV. The step from the perfect cell's highest filled level to the valence-band top is 0.19 eV, by two HSE06 runs in our DFT code on r²SCAN+rVV10's structures: the perfect supercell at its one k-point, and the crystal's own cell on a k-mesh. Having only one k-point shifts that level, usually downwards through the exact exchange, and counting the step from it cancels that error.", "As the Fermi level rises through the gap, the defect's charge goes from +2 to 0. (+2/0) lies 1.19 eV above the valence-band top and 0.24 eV below the conduction-band bottom. It takes more than one electron at once, but there the charge +1 lies 0.10 eV higher, so near that a negative U isn't shown. No negative state was found to be stable in the gap.", "Counting from the valence-band top, the study from r²SCAN+rVV10's energies, in the same gap, has (+2/+1) at 1.03 eV; (+1/0) at 1.05 eV.", "At a charge of +2, it has 4 Se at 2.81 Å, where Ag had 4 Se at 2.63 Å. At a charge of 0, it has 6 Se at 2.75 to 3.29 Å and 1 Be at 3.19 Å, where Ag had 4 Se at 2.63 Å, and lies 1.2 Å off the site, and one Sn atom has moved 0.8 Å off its site.", "The 4f electrons of Nd are held in the core, so any band edge, level or trapping that they would bring is left out. No run was made at a negative charge, since the search stops where PBEsol shows no level of the defect's own for more electrons, so such a state isn't ruled out."]}, "run_times": {"this_property": ["Our DFT code, r²SCAN single point, 2 runs (8 atoms): 10 s (4×4×4 k-mesh) and 19 s (200 k-points) on 4 vCPUs (AMD EPYC).", "Our DFT code, r²SCAN single point with band energies, 3 runs (8 atoms): from 12 s (5×5×5 k-mesh, bands at 4 k-points) to 32 s (128 k-points, bands at 97 k-points) on 4 vCPUs (AMD EPYC), summing to 59 s.", "Our DFT code, HSE06 single point with band energies (8 atoms, 75 k-points, bands at 2 k-points): 68 s on 16 vCPUs (AMD EPYC).", "Our DFT code, r²SCAN DFPT Γ-point phonons, permittivity and Born charges with their ground state (8 atoms, 128 k-points, 9×9×9 k-mesh for the density and further k-points of its own for the field's response): 1.9 min on 16 vCPUs (AMD EPYC).", "pydefect, finite-size charge corrections, 17 runs: 2 to 4 s each on 4 vCPUs, summing to 44 s.", "Our DFT code, HSE06 single point of the perfect supercell for the step to the valence-band top (48 atoms, 1 k-point): 16 s on 16 vCPUs (Intel Xeon).", "Our DFT code, HSE06 single point with band edges for the step to the valence-band top (8 atoms, 125 k-points): 14 s on 16 vCPUs (Intel Xeon).", "Its runs, timed or not, include those on the perfect crystal, and the semilocal search for the defect's structures."]}}